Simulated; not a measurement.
{"material": "amorphous Al₆₃Si₃₂B₅ oxynitride with 33% N", "nominal_atomic_percent": {"Al": 25.98, "B": 2.06, "N": 19.39, "O": 39.37, "Si": 13.2}, "how_its_cells_were_made": "The learned potential PET-MAD-S 1.6 cooled 6 melts of about 98 atoms (starting temperature 3900 to 4500 K) at 110 to 120 K/ps, with its pressure corrected to DFT's, to 45% of their starting temperature, and then to 300 K in a few ps. VASP, in r²SCAN+rVV10 without spin, then relaxed each glass's atoms and volume at 0 K. Springs kept the hot anions from pairing. So fast a quench leaves more disorder than a real glass has, and the composition may really crystallise or unmix.", "cell": "Number 4 of 6. One cell's values scatter about the glass's.", "atoms_in_the_cell": {"Al": 25, "B": 2, "N": 19, "O": 38, "Si": 13}, "structure": {"method": "A learned potential's quench, last relaxed in r²SCAN+rVV10 by our DFT code.", "cubic_cell_side_angstrom": 10.173, "positions_angstrom": {"Al": [[0.52, 7.9, 5.11], [2.84, 6.11, 6.15], [3.59, 0.26, 7.25], [0.29, 9.13, 0.62], [9.1, 1.35, 5.4], [7.4, 6.41, 4.49], [0.73, 5.06, 4.47], [5.88, 9.95, 9.06], [2.03, 7.51, 3.02], [4.3, 5.08, 8.45], [6.62, 2.88, 8.54], [6.55, 3.14, 4.54], [8.78, 7.41, 9.44], [7.47, 5.49, 8.03], [4.88, 9.17, 1.85], [3.68, 1.27, 2.72], [1.8, 2.32, 5.27], [3.68, 4.1, 3.62], [5.67, 8.07, 6.51], [8.86, 7.89, 2.92], [2.32, 2.82, 8.6], [6.79, 0.63, 3.59], [6.96, 5.72, 1.24], [8.81, 7.44, 6.75], [10.13, 1.58, 0.54]], "B": [[3.26, 0.68, 10.06], [5.84, 7.2, 9.28]], "N": [[0.8, 7.85, 9.58], [3.53, 3.8, 9.55], [8.92, 7.53, 4.8], [1.73, 6.6, 4.65], [0.41, 7.77, 2.02], [8.34, 1.32, 0.99], [5.98, 2.62, 0.2], [5.61, 2.47, 7.06], [7.09, 6.65, 9.77], [6.14, 9.69, 0.63], [7.99, 4.17, 1.26], [2.56, 6.43, 1.44], [4.51, 6.64, 9.43], [7.25, 1.43, 5.21], [5.25, 9.91, 6.5], [2.25, 1.31, 3.8], [2.91, 2.01, 6.78], [7.25, 0.88, 8.2], [3.78, 4.68, 6.73]], "O": [[2.16, 1.41, 9.76], [6.05, 4.59, 8.43], [4.18, 0.44, 9.03], [9.46, 0.33, 6.71], [9.94, 0.36, 9.36], [7.05, 6.76, 6.63], [7.13, 4.71, 4.69], [3.62, 8.32, 3.35], [2.23, 6.53, 7.72], [10.04, 4.83, 3.02], [4.3, 5.71, 3.77], [0.39, 3.14, 1.05], [0.37, 8.05, 6.83], [9.7, 1.02, 3.84], [5.83, 8.28, 8.36], [4.7, 3.05, 4.69], [7.66, 6.62, 2.62], [3.93, 3.0, 2.13], [6.06, 7.69, 4.5], [8.7, 8.74, 0.62], [10.12, 5.05, 6.06], [7.78, 9.52, 2.8], [5.16, 5.01, 1.26], [5.12, 0.28, 3.15], [10.04, 5.63, 0.48], [2.12, 3.9, 4.46], [8.47, 8.67, 8.15], [3.51, 0.2, 1.19], [9.07, 6.26, 8.09], [4.13, 7.35, 5.85], [8.31, 3.75, 7.67], [0.75, 3.48, 8.24], [0.07, 2.63, 5.87], [6.76, 2.35, 2.9], [0.73, 0.32, 1.66], [2.43, 9.23, 7.66], [1.11, 9.12, 4.01], [5.13, 7.43, 1.7]], "Si": [[9.66, 4.38, 1.52], [1.04, 6.74, 0.76], [9.88, 3.82, 7.08], [4.24, 3.12, 6.38], [0.92, 0.42, 3.33], [4.16, 6.41, 0.88], [8.82, 0.1, 8.15], [4.52, 7.25, 4.21], [4.61, 3.51, 0.62], [7.68, 9.93, 1.15], [6.33, 1.02, 6.64], [7.29, 2.63, 1.3], [1.54, 7.94, 8.0]]}}, "density": {"method": "The volume that VASP's r²SCAN+rVV10 gave after the learned potential's quench.", "known_error": "It was 4% from the measured density (root mean square) in 45 oxide glasses and dense films.", "g_per_cm3": 3.05}, "thermal_conductivity": {"method": "Calculated by the harmonic theory of Allen and Feldman, in r²SCAN+rVV10 without spin, by our plane-wave PAW DFT code. That relaxed the cell's atoms again at its volume, to 0.003 eV/Å, and found its force constants by perturbation theory, at 500 eV and Γ. They were interpolated to 4×4×4 wavevectors, with the long-ranged forces of the Born charges. A mode's diffusivity sums its couplings to the others by the heat flux, and we gave that sum's delta function a Gaussian's standard deviation of 1.7 meV, which is four spacings of the lower half of the modes. The modes have Bose–Einstein statistics, and the structure is frozen at every temperature. Anharmonicity, the long free paths of sound waves, any electrons' heat and a film's interfaces are left out.", "known_error": "It usually reads low, and it failed its check on films. For about 55 bulk oxide glasses at room temperature, it gave a median 0.8 of the measured value, and 0.65 to 1.1 for eight in ten. About a quarter of those were measured as diffusivities, which we multiplied by our own heat capacities. For 19 oxide and nitride films the median was 0.8 too, but that range was 0.5 to 1.6, and it predicted the changes between one laboratory's films no better than assuming none. In–Zn and In–Ga–Zn oxides read 0.45 to 0.75, and no oxide of Hf or Zr could be checked. Other temperatures are nearly unchecked, and the cold values can be much lower still, as Si₃N₄'s was at 100 K.", "cautions": ["Some of these results are doubtful; see the notes after them."], "at_300_k_w_per_m_k": 1.33, "along_x_y_and_z_at_300_k_w_per_m_k": [1.33, 1.34, 1.34], "by_temperature_w_per_m_k": {"100 K": 0.514, "150 K": 0.814, "200 K": 1.04, "250 K": 1.21, "300 K": 1.33, "400 K": 1.5, "500 K": 1.59, "600 K": 1.65}, "notes_on_the_results": {"cautions": ["In this cell, halving or doubling the Gaussian changes the value at 100 K by 11%."]}}, "dielectric_response": {"method": "Perturbation theory in r²SCAN+rVV10 by our DFT code, on a shifted 2×2×2 mesh, with the ions' part from the harmonic modes at Γ. One soft mode can dominate that part in a cell.", "known_error": "These weren't themselves checked against measurements. In 356 oxide cells both constants were a median 2% above those of a method in VASP, whose static constant erred by about 25% against measured oxides. That one was 1.6 to 1.8 times too high for five of nine films with much La or Zr, and only 0.4 to 0.6 of the four highest measured constants, those of Nb₂O₅, SrTa₂O₆, LaLuO₃ and a bismuth borate.", "electronic_dielectric_constant": 3.2, "static_dielectric_constant": 8.66, "mean_born_charges_e": {"Al": 2.81, "B": 2.19, "N": -2.22, "O": -1.93, "Si": 3.14}}, "run_times": ["r²SCAN+rVV10 relaxation, perturbation theory with a field and Allen–Feldman sums in our DFT code (97 atoms): 317 s on 16 vCPUs (AMD EPYC)."]}